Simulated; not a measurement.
{"formula": "Pb4MnSb6S14", "space_group": "P2_1/c", "property": "band gap", "method": {"name": "HSE06, without phonons or spin–orbit coupling, but for the values that name the coupling", "program": "dft", "known_error": "In our tests on 44 magnetic insulators of 3d metals, HSE06 missed the measured gap, mostly an edge of absorption, by 0.7 eV on average, and was usually too wide."}, "notes": ["Whether the gap is direct is judged in the zone of the magnetic cell, which is twice as large as the crystal's primitive cell and folds its bands.", "That is with the moments along c, and is only an estimate, since a magnet's band edges may be other states in the two methods.", "The remaining notes are on the crystal's structure and ground state.", "r²SCAN can choose the wrong magnetic order, or give one to a crystal that really has none."], "structure": {"cell": {"a": 4.1, "b": 19.448, "c": 15.865, "beta": 92.52}, "sites": [["Pb", "4e", 0.0498, 0.1409, 0.1836], ["Pb", "4e", 0.0852, 0.2459, 0.4217], ["Mn", "2a", 0, 0, 0], ["Sb", "4e", 0.3336, 0.6614, 0.877], ["Sb", "4e", 0.3472, 0.5555, 0.1044], ["Sb", "4e", 0.3868, 0.0577, 0.8143], ["S", "4e", 0.016, 0.6028, 0.5879], ["S", "4e", 0.0388, 0.0085, 0.2871], ["S", "4e", 0.0699, 0.1067, 0.4992], ["S", "4e", 0.1218, 0.2033, 0.7156], ["S", "4e", 0.3926, 0.7297, 0.4542], ["S", "4e", 0.4257, 0.6625, 0.1856], ["S", "4e", 0.4665, 0.5455, 0.4032]], "relaxed_in": "r²SCAN", "starting_structure": "a measured one from the Crystallography Open Database"}, "values": {"band_gap_eV": 1.79, "gap_type": "direct", "least_direct_gap_eV": 1.79, "band_gap_with_spin_orbit_eV": 1.73}, "ground_state": {"method": "r²SCAN", "program": "dft", "energy_above_hull_meV_per_atom": 3, "band_gap_eV": 1.15, "band_gap_with_spin_orbit_eV": 1.09, "magnetic_order": "antiferromagnetic"}, "notes_on_the_results": {"notes": ["The gap with spin–orbit coupling is HSE06's, less the 0.06 eV that the coupling takes from the gap in r²SCAN on this structure."]}, "run_times": {"this_property": ["HSE06 single point with band energies (100 atoms, 2 k-points, bands at 1 k-point, spin-polarised): 2.0 min on 32 vCPUs (AMD EPYC)."]}}